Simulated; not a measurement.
{"formula": "Au3Zn2Ga2", "space_group": "C2/m", "property": "optical response and colour of a metal", "method": {"name": "r²SCAN", "program": "dft", "known_error": "In our tests on 21 metals, its reflectance near 633 nm missed the measured one by 4 percentage points in the median, but by 19 to 28 in copper, TiN and AuAl₂, and in an earlier test by 38 in VN."}, "notes": ["The spectrum is that of independent particles, without local fields or spin–orbit coupling. The free electrons' damping isn't calculated, but taken as 0.1 eV. The transitions between bands are smeared by 0.1 eV, and their lifetimes, which would smooth peaks and dips, are left out.", "A reflectance is a flat surface's at normal incidence, and the colour is that of its mirror reflection in daylight. They and ε are means over polarisations. The film is free-standing and has that mean ε, and the sunlight is AM1.5G. The sphere is far smaller than the wavelength, and a value for a range is a mean over photon energy.", "r²SCAN puts the filled d bands of Au too high, so any transitions from them begin too low, in a true metal by some tenths of an eV.", "The lowest plasmon is taken as the first energy at which ε₁ rises through zero with an ε₂ under 2, or under 5 if that zero is sharp. The strongest peak of energy loss can lie far higher. Over 8 eV ε₁ often grazes zero, so the plasmon can be many eV wide, and another zero could have counted. Its energy hasn't been tested against measurement."], "structure": {"cell": {"a": 8.089, "b": 4.119, "c": 8.081, "beta": 116.28}, "sites": [["Au", "2a", 0, 0, 0], ["Au", "4i", 0.2685, 0, 0.729], ["Zn", "4i", 0.3622, 0, 0.1289], ["Ga", "4i", 0.091, 0, 0.3759]], "relaxed_in": "r²SCAN", "starting_structure": "a calculated one from the Alexandria database"}, "values": {"unscreened_plasma_energy_of_free_electrons_eV": 7.31, "least_unscreened_plasma_energy_over_polarisations_eV": 6.6, "polarisation_of_plasmon_and_onset": "in the direction in which the crystal conducts best", "lowest_plasmon_eV": 12.84, "interband_onset_eV": null, "reflectance_percent": {"450 nm": 68, "550 nm": 70, "633 nm": 73, "650 nm": 73}, "permittivity_at_633_nm": {"ε1": -17, "ε2": 20}, "interband_ε2": {"0.5 eV": 67, "0.75 eV": 54, "1 eV": 43, "1.25 eV": 35, "1.5 eV": 26, "2 eV": 19, "3 eV": 9.6, "5 eV": 4.3}, "plasmonic_quality_−ε1/ε2_at_633_nm": 0.86, "colour_CIELAB": {"L*": 87, "a*": 1, "b*": 2, "C*": 2}, "sunlight_absorbed_by_an_opaque_piece_percent": 24, "daylight_through_a_10_nm_film_percent": 21, "width_of_hyperbolic_range_eV": 0.0, "absorption_of_a_small_sphere_in_water_um2_per_um3": {"400 to 700 nm": 13, "700 to 1350 nm": 2.8}, "mean_interband_ε2_from_800_to_2500_nm": 43}, "ground_state": {"method": "r²SCAN", "program": "dft", "energy_above_hull_meV_per_atom": 59, "magnetic_order": "none"}, "notes_on_the_results": {"notes": ["The free electrons' plasma energy is 7.31 eV (7.9 at 16° from a, 7.3 at 43° from c and 6.6 along b). The plasmon is given for light polarised in the direction in which the crystal conducts best. With the transitions between bands, the lowest plasmon lies at 12.84 eV, where that polarisation's ε₁ rises through zero and ε₂, with the free electrons' part, is 1.4.", "For light polarised in the direction in which the crystal conducts best, the ε₂ of the transitions between bands is already over 1 at 0.3 eV, the lowest energy that is looked at, so no onset is given. A clear window, in which it stays under 1 just above the plasmon, is looked for only where the plasmon lies under 5 eV.", "At 633 nm, depending on the polarisation, the reflectance runs from 71 to 76%, a contrast of 5 points.", "The absorption of a small sphere of it in water has no strong, clear peak between 0.5 and 5 eV, but rises to 119 μm² per μm³ by 5 eV. The sphere's plasmon needs ε₁ near −3.5 and a small ε₂."]}, "run_times": {"this_property": ["r²SCAN single point with independent-particle optics (7 atoms, 540 k-points, 92 bands, k·p interpolation between the k-points): 1.9 min on 4 vCPUs (AMD EPYC)."]}}